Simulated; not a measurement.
{"material": "amorphous Ti₀.₆Si₀.₄O₂ on Si", "family": "amorphous insulators on silicon, germanium and other cubic channels", "design": {"channel": "Si", "host": "Ti", "guest": "Si", "share": 0.4, "nitrogen": 0}, "what": "band alignment of amorphous Ti₀.₆Si₀.₄O₂ and Si(001), as the mean of 10 stacks", "method": "A stack is periodic, with two abrupt interfaces on Si(001), and has no native oxide, interlayer, hydrogen or fixed charge. The insulator has just enough extra anions to take the electrons of the faces' cut bonds. The insulator was melted and quenched between the faces by the learned potential PET-MAD, with every mass set to 25 u, under restraints that keep the channel whole, its back bonds free of anions, the anions apart and the film unpolarised. Then r²SCAN relaxed it for up to about eight steps at one k-point, with the channel's inner planes held, and lined up the two sides by the potentials at their atoms. The insulator's edges are medians over 6 cells of the glass alone, which PET-MAD quenched and r²SCAN relaxed. They are from PBE0 with 1/ε∞ of exact exchange, in one snapshot of PET-MAD's zero-point and 300 K vibrations. The channel's edges are HSE06's at r²SCAN's lattice, with the valence edge raised as spin–orbit coupling raises r²SCAN's. The code is our DFT code, but for the channel's lattice and spin–orbit shift and the glass's ε∞, which are VASP's. The optical permittivity is from r²SCAN in VASP.", "check_against_measurements": {"summary": "This method failed its check, against internal photoemission from one group on 12 channels and photoemission from seven groups on silicon. Between channels, a change in the insulator's conduction edge over the channel's valence edge was 0.68 eV off (root mean square), where 0.5 was allowed and predicting no change gives 0.70. A change of insulator was 0.69 eV off for electrons, against 0.64, and 0.87 for holes, against 0.92. Without silica, both were about twice as far off as predicting no change. Against internal photoemission, the conduction edges of insulators other than silica lay 0.5 eV too low on silicon, on average, and 0.5 eV too high on germanium. Barriers for holes were 0.7 eV too high on average, and Al₂O₃'s and HfO₂'s on silicon 0.9 to 2.3 eV too high. Nine of the alloy channels weren't compared, SiGe among them. The channel's gap, which the barrier for electrons subtracts, is unchecked, as are the density, the permittivity and the bonds.", "properties": {}}, "caveats": ["The potential feels no long-range field, and it sets where the ions near the interface end up, and so the interface's dipole. Melting eight pairs again in r²SCAN moved their mean barriers by up to 0.7 eV, and the standard errors leave that out.", "A stack has a gap if r²SCAN gives it over 0.3 eV at its one k-point. The others are averaged in, and the mean is unsound if they are the majority.", "By our own rule, a cell is partly crystallised if its cations' strongest Bragg peak is over half a perfect crystal's. Glassy ones have 0.15 to 0.4 of it, and some lie between.", "The hybrid's gaps of these glasses can miss those of real films by about 2 eV either way. Silica's is 9.9 eV against a measured 8.9 (Afanas'ev and Stesmans, 2000)."], "against_photoemission": "This very pair wasn't compared. In the check's TiO₂ on Si, the barrier for holes is 1.13 eV above one group's measured value. This design may miss by another amount.", "percent_of_stacks_with_a_gap": 70.0, "channel_gap_ev": 1.117, "values": {"electron_barrier_ev": 0.97, "hole_barrier_ev": 4.032, "insulator_gap_ev": 6.119, "density_g_cm3": 2.701, "optical_permittivity": 3.243}, "standard_errors_of_sampling": {"electron_barrier_ev": 0.125, "hole_barrier_ev": 0.131, "insulator_gap_ev": 0.179, "density_g_cm3": 0.052, "optical_permittivity": 0.07}, "standard_deviation_between_stacks_ev": 0.282, "with_the_glass_edges_from": {"r2scan": {"electron_barrier_ev": -0.077, "hole_barrier_ev": 2.659}, "hse06": {"electron_barrier_ev": 0.421, "hole_barrier_ev": 3.398}, "dielectric_dependent_pbe0_at_rest": {"electron_barrier_ev": 1.006, "hole_barrier_ev": 4.165}}, "partly_crystallised_but_counted_with_the_rest": {"stacks": "0 of 10", "cells_of_the_glass": "0 of 6"}, "definitions": "The barrier for holes is the channel's valence edge less the insulator's, and that for electrons is the insulator's conduction edge less the channel's. By our own rule, the glass's valence edge passes over one filled level for every 20 anions, which in oxides usually puts it 0.2 to 0.7 eV under the highest, and with nitrogen can put it further. Its conduction edge passes over up to as many empty levels that are spread over fewer than ten atoms.", "run_times": ["r²SCAN and HSE06 on the channel's crystal in our DFT code (8 atoms): 26 s on 16 vCPUs (Intel Xeon).", "melt, quench and vibrations of the glass with PET-MAD, 6 runs (105 atoms): 3,016 to 3,149 s each on 4 vCPUs (AMD EPYC).", "r²SCAN relaxation of the glass in our DFT code, 6 runs (105 atoms): 225 to 812 s each on 16 vCPUs (AMD EPYC, Intel Xeon).", "levels of the glass in our DFT code, once with HSE06 and twice with dielectric-dependent PBE0, 6 runs (105 atoms): 251 to 456 s each on 16 vCPUs (AMD EPYC, Intel Xeon).", "melt and quench of the insulator on the channel with PET-MAD, 10 runs (224 atoms): 830 to 1,392 s each on 16 vCPUs (AMD EPYC, Intel Xeon).", "r²SCAN relaxation of the stack in our DFT code, 10 runs (224 atoms): 126 to 405 s each on 16 vCPUs (Intel Xeon)."]}